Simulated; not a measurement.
{"formula": "Ge2ON2", "space_group": "Imm2", "property": "orbital make-up of the electronic states", "method": {"name": "r²SCAN, with Löwdin's projections of the states", "program": "our DFT code", "known_error": "In our tests on 61 crystals, our DFT code and VASP agreed within 0.05 eV on a centre and 1 point on a share nine times in ten, but another choice of orbitals often changes a share by 10 to 60% of itself, and typically moves a centre by 0.1 eV, or by 0.3 for an early metal's d and 0.7 for a metal's p."}, "notes": ["Our DFT code projects the states on free atoms' orbitals, made orthogonal by Löwdin's method, and our own script averages over energy, so counts and shares are approximate.", "A shell's centre is the mean energy of the middle 80% of its filled states, over all its element's atoms, and its marks are the means around their 10% and 90% points. Its count includes its share of the bonds, so a formally empty shell has one too.", "What a shell has below the lowest energy that is counted, as in the 2s bands of N, O and F, is left out, so its count can be short.", "Energies are from the valence-band top, and states are counted down to −12 eV, or −17 for Ge 4s. A shell may have gaps between its marks, so its centre is a mean and needn't be a level. Weight in a distant band can pull a mark far out, and the centre too.", "The shares of the highest filled and the lowest empty state are means over any states that are degenerate with them. Those within 0.3 eV can differ, since a flatter band nearby can outweigh that state.", "The rest of the states lies in shells that aren't named, such as most elements' outer s, or in no orbital, as between the atoms.", "The remaining notes are on the crystal's structure and ground state.", "The gap in r²SCAN is typically 20 to 30% too narrow, by our tests."], "caution": "The crystal's structure or ground state is in some doubt; see the notes after the results.", "structure": {"cell": {"a": 3.067, "b": 9.223, "c": 4.873}, "sites": [["Ge", "4d", 0, 0.1756, 0], ["O", "2a", 0, 0, 0.1405], ["N", "4d", 0, 0.2948, 0.3039]], "relaxed_in": "r²SCAN", "starting_structure": "a calculated one from the Alexandria database"}, "values": {"filled_shells": {"Ge 4s": {"electrons_per_atom": 0.8, "centre_eV": -9.53, "lower_mark_eV": -16.0, "upper_mark_eV": -5.3}, "Ge 4p": {"electrons_per_atom": 1.1, "centre_eV": -4.33, "lower_mark_eV": -7.0, "upper_mark_eV": -1.9}, "O 2p": {"electrons_per_atom": 5.0, "centre_eV": -2.76, "lower_mark_eV": -6.7, "upper_mark_eV": -0.9}, "N 2p": {"electrons_per_atom": 4.4, "centre_eV": -2.89, "lower_mark_eV": -7.3, "upper_mark_eV": -0.4}}, "shares_within_0.3_eV_of_the_valence_band_top_percent": {"N 2p": 87, "O 2p": 6, "Ge 4p": 2, "the rest": 4}, "shares_within_0.3_eV_of_the_conduction_band_bottom_percent": {"Ge 4s": 52, "N 2p": 7, "O 2p": 5, "Ge 4p": 2, "the rest": 34}, "shares_of_the_highest_filled_state_percent": {"N 2p": 93, "O 2p": 2, "Ge 4p": 1, "the rest": 4}, "shares_of_the_lowest_empty_state_percent": {"Ge 4s": 55, "O 2p": 5, "N 2p": 5, "the rest": 35}}, "ground_state": {"method": "r²SCAN", "program": "our DFT code", "energy_above_hull_meV_per_atom": 31, "magnetic_order": "none"}, "notes_on_the_results": {"notes": ["The remaining notes are on the crystal's structure and ground state.", "Another structure of this formula, a measured one (COD 1001224) in space group Cmc2_1, lies 26 meV per atom below the crystal."]}, "run_times": {"this_property": ["Our DFT code, r²SCAN single point with density of states (5 atoms, 9×9×9 k-mesh, 19×19×19 k-mesh for the density of states): 20 s on 16 vCPUs (AMD EPYC)."]}}